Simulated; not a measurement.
{"formula": "FeV2O6", "space_group": "C2/m", "property": "altermagnetism and spin splitting", "method": {"name": "r²SCAN+U (U = 2.5 eV on Fe and 1 eV on V)", "program": "dft", "known_error": "Its classing of a given order agreed with a second analysis for all 137 antiferromagnets in our tests, so it is as sure as the calculated order and structure."}, "notes": ["These values belong to the calculated collinear order, which may well not be the real one, and another order would have others.", "The remaining notes are on the crystal's structure and ground state.", "In our tests on oxides, the gap in r²SCAN with a U missed measured ones by 0.5 eV on average, and was about as often too wide as too narrow.", "r²SCAN+U can choose the wrong magnetic order, or give one to a crystal that really has none."], "caution": "The crystal's structure or ground state is in some doubt; see the notes after the results.", "structure": {"cell": {"a": 9.302, "b": 3.493, "c": 6.699, "beta": 110.43}, "sites": [["Fe", "2a", 0, 0, 0], ["V", "4i", 0.1973, 0, 0.6592], ["O", "4i", 0.0398, 0, 0.7256], ["O", "4i", 0.3049, 0, 0.4327], ["O", "4i", 0.3466, 0, 0.886]], "relaxed_in": "r²SCAN+U (U = 2.5 eV on Fe and 1 eV on V)", "starting_structure": "a calculated one from the Alexandria database"}, "values": {"is_altermagnet": false, "largest_spin_moment_within_a_sphere_μB": 3.37}, "ground_state": {"method": "r²SCAN+U", "program": "dft", "energy_above_hull_meV_per_atom": 13, "magnetic_order": "antiferromagnetic", "kind_of_order_is_decided_in_this_method": false}, "notes_on_the_results": {"notes": ["In the calculated order, spins are parallel out to 4.97 Å, and opposed in all of the Fe–Fe pairs at 6.70 Å and in all at 6.91 Å. The real crystal's pattern can be another.", "It isn't an altermagnet, since a translation takes one spin's atoms to the other's, which makes the two spins' bands the same at every k-point. None of the orders that were searched is one.", "The remaining notes are on the crystal's structure and ground state.", "The magnetic order is undecided, since the lowest states are too close to rank with confidence."]}}